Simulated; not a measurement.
{"formula": "RbLiTcBr6", "space_group": "P-31c", "property": "electric field gradients and quadrupole couplings", "method": {"name": "r²SCAN+rVV10", "program": "dft", "known_error": "In our tests on 74 crystals, none a known magnet or with a U, 83 quadrupole couplings lay typically 10% from the measured ones, but small ones can be far off, and in four salts with nearly degenerate d orbitals Fe's Mössbauer splittings were mostly 1.6 to 3 times too large."}, "notes": ["The gradients are for atoms at rest. Vzz is the tensor's principal value of largest size. A coupling is the size of eQVzz/h, for the isotope's tabulated quadrupole moment Q (Stone, IAEA, INDC(NDS)-0833, 2021).", "The gradients are those of the magnetic state, whose order, uneven filling of the orbitals or slight distortion can give a site a gradient or an asymmetry that the structure's symmetry forbids. Where it makes a site's atoms differ, the largest is given. An NQR line leaves out the hyperfine field of that order, which would split it.", "The remaining notes are on the crystal's structure and ground state.", "Without a U, the gap in r²SCAN+rVV10 of a compound with moments on an open d shell can be several times too narrow.", "r²SCAN+rVV10 can choose the wrong magnetic order, or give one to a crystal that really has none."], "values": {"sites": {"Rb": {"Vzz_1e21_V_per_m2": -3.05, "asymmetry": 0.0, "isotope": "87Rb", "quadrupole_coupling_size_MHz": 9.85, "highest_NQR_line_MHz": 4.93}, "Li": {"Vzz_1e21_V_per_m2": 0.01, "asymmetry": 0.03, "isotope": "7Li", "quadrupole_coupling_size_MHz": 0.0099, "highest_NQR_line_MHz": 0.005}, "Tc": {"Vzz_1e21_V_per_m2": -0.043, "asymmetry": 0.22, "isotope": "99Tc", "quadrupole_coupling_size_MHz": 0.133, "highest_NQR_line_MHz": 0.022}, "Br": {"Vzz_1e21_V_per_m2": 32.9, "asymmetry": 0.13, "Vzz_axis": "towards a neighbouring Tc", "isotope": "79Br", "quadrupole_coupling_size_MHz": 246, "highest_NQR_line_MHz": 123}}}, "structure": {"cell": {"a": 6.733, "c": 15.089}, "sites": [["Rb", "2b", 0, 0, 0], ["Li", "2c", "1/3", "2/3", 0.25], ["Tc", "2d", "2/3", "1/3", 0.25], ["Br", "12i", 0.0184, 0.3729, 0.6531]], "relaxed_in": "r²SCAN+rVV10", "starting_structure": "a calculated one from the Alexandria database"}, "ground_state": {"method": "r²SCAN+rVV10", "program": "dft", "energy_above_hull_meV_per_atom": 70, "magnetic_order": "antiferromagnetic"}, "notes_on_the_results": {"notes": ["Among the atoms of Br, Vzz lies along 6 different directions.", "By Löwdin's projections, Br's p orbital along the axis of Vzz holds 1.62 electrons, and the two across it 1.92 each on average. These counts move charge from anions to cations, so they compare only between sites with like neighbours, and to about 0.03 electron. In our tests such counts followed large changes of a gradient, but not always those of about 10%."]}, "run_times": {"this_property": ["r²SCAN+rVV10 single point with electric field gradients (36 atoms, 54 k-points, spin-polarised): 3.0 min on 16 vCPUs (Intel Xeon).", "r²SCAN+rVV10 single point (36 atoms, 54 k-points, spin-polarised): 3.6 min on 16 vCPUs (Intel Xeon).", "Together these used 1.8 vCPU-hours."]}}